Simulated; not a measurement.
{"formula": "MnPt2O6", "space_group": "P-31m", "property": "altermagnetism and spin splitting", "method": {"name": "r²SCAN", "program": "dft", "known_error": "Its classing of a given order agreed with a second analysis for all 137 antiferromagnets in our tests, so it is as sure as the calculated order and structure."}, "notes": ["These values belong to the calculated collinear order, which may well not be the real one, and another order would have others.", "The values leave out spin–orbit coupling.", "The remaining notes are on the crystal's structure and ground state.", "r²SCAN can choose the wrong magnetic order, or give one to a crystal that really has none."], "caution": "The crystal's structure or ground state is in some doubt; see the notes after the results.", "values": {"is_altermagnet": false, "largest_spin_moment_within_a_sphere_μB": 2.48}, "structure": {"cell": {"a": 5.068, "c": 4.08}, "sites": [["Mn", "1a", 0, 0, 0], ["Pt", "2d", "1/3", "2/3", 0.5], ["O", "6k", 0.3317, 0, 0.24]], "relaxed_in": "r²SCAN", "starting_structure": "a calculated one from the Alexandria database"}, "ground_state": {"method": "r²SCAN", "program": "dft", "energy_above_hull_meV_per_atom": 150, "magnetic_order": "antiferromagnetic"}, "notes_on_the_results": {"notes": ["In the calculated order, spins are opposed in all of the Mn–Mn pairs at 4.08 Å and in 2/3 at 5.07 Å. The real crystal's pattern can be another.", "It isn't an altermagnet, since a translation takes one spin's atoms to the other's, which makes the two spins' bands the same at every k-point. None of the orders that were searched is one.", "The remaining notes are on the crystal's structure and ground state.", "A non-collinear magnetic order, of which none was calculated, is likely to be lower.", "Without a U, the gap in r²SCAN of a compound with moments on an open d shell can be several times too narrow."]}}